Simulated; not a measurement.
{"fragment": "SiH3OH", "formula": "SiH4O", "face": "Mo(321)", "about": "Part of a network of reactions for the thermal atomic layer deposition of Mo on itself. The slab was cut from the crystal at rev-vdW-DF2's lattice (a = 3.149 Å), and is 8.2 Å thick, with its lowest 45% of atoms held. It has narrow (110) terraces, between close-packed steps. In rev-vdW-DF2's tests of this slab with Cl, CO and an adatom, a finer k-mesh than the energies' moved an energy of adsorption by up to 0.02 eV (0.9%), a wider cell (where the site was the same) by 0.010 eV (0.5%), and more held layers by 0.007 eV (0.4%), where the percentages are of those energies' mean size.", "method": "Plane-wave PAW DFT. rev-vdW-DF2 made the structures and vibrations, from starts that learned potentials proposed, and r²SCAN+rVV10, optB88-vdW and RPBE are single points on those structures. optB88-vdW is close kin to rev-vdW-DF2, so their agreement shows little, and RPBE has no dispersion, so it binds large fragments too weakly. A star marks what is adsorbed. Each fragment is alone in its cell on a clean face, where a film that grows is crowded and rough. Energies are electronic, with no zero-point energy unless they say so. The slab is Mo66, with its lowest 30 atoms held, in a cell of 1.11 nm² by 25 Å, with a dipole correction. Its k-mesh is 2×2 shifted for structures and 3×3 for energies, which are extrapolated from a Gaussian smearing of 0.2 eV. Each energy had a search for lower electronic states. rev-vdW-DF2's also tested for a magnet, and the other methods have spin only where it found one. Free molecules and solids were relaxed in rev-vdW-DF2 too, in cells and meshes of their own, and each method has one cutoff for them and the slab. Atoms count as bonded within 1.22 times the sum of their covalent radii plus 0.1 Å, and hollows of different stacking aren't told apart. Wavenumbers are with the slab held still, so by the reduced mass the stretch of a bond to one of its atoms is too low, by up to about half where that atom is much the lighter.", "search": "The learned potential PET-MAD relaxed 40 starts, which were made by bringing the free molecule down onto the face, and as that could put its centre on the slab, 24 more that were docked. It then tried 16 changes to the lowest. Another learned potential relaxed 96 more starts. DFT relaxed 5 of the proposed structures.", "known_errors": ["Against 9 binding energies of H, O and small molecules on Ru, Rh and Ir, derived from measurements, the mean absolute error was 0.33 eV (29% of the mean size) in rev-vdW-DF2, 0.49 (43%) in r²SCAN+rVV10, 0.33 (29%) in optB88-vdW and 0.29 (25%) in RPBE. In rev-vdW-DF2, all of them were too strong. RPBE's error is mostly that of NH₃ and two alkanes, which it binds too weakly or not at all. In rev-vdW-DF2, 7 differences between them of over 0.2 eV (0.61 on average) were 25% off, and 100% had the right sign. So rev-vdW-DF2 missed our pass mark (0.2 eV and 25%, with differences under 50% off and 85% right in sign). Trends between faces are barely tested. No measured case had a halogen, a precursor or a large ligand, or was on Mo or a compound.", "A random 75 early fragments were searched again, about three times as hard and from another seed. In rev-vdW-DF2 that found a state over 0.1 eV lower (3% of a mean formation energy) in 6 of them, by at most 0.8 eV. The larger ones among them had had about 50 to 65 starts on PET-MAD, where later ones have 112."], "first_starts_that_became_something_else_on_PET-MAD": {"SiH2OH* + H*": 24, "SiHOH* + 2 H*": 7, "SiOH* + 3 H*": 3}, "adsorption_energy_eV": {"reaction": "SiH3OH(g) → SiH3OH*", "rev-vdW-DF2": -2.4, "r²SCAN+rVV10": -2.74, "optB88-vdW": -2.25, "RPBE": -1.67, "range": "1.07 eV, 47% of their mean size (0.49 eV without RPBE)", "signs": "agree"}, "formation_energy_eV": {"reaction": "H2O(g) + SiH4(g) → SiH3OH* + H2(g)", "rev-vdW-DF2": -3.04, "r²SCAN+rVV10": -3.41, "optB88-vdW": -2.94, "RPBE": -2.17, "range": "1.24 eV, 43% of their mean size (0.47 eV without RPBE)", "signs": "agree"}, "desorption": {"about": "Whole, by detailed balance with an ideal gas, assuming that every collision sticks with no barrier, on 15 sites a nm². It may react sooner. The adsorbate's atoms vibrate harmonically on a rigid slab, with imaginary modes and those under 50 cm⁻¹ raised to that, which understates the entropy of what is loosely bound.", "°C": [200, 300, 400], "rev-vdW-DF2_zero_point_change_on_adsorbing_eV": -0.0, "free_energy_of_adsorption_at_10_Pa_eV": {"rev-vdW-DF2": [-1.08, -0.8, -0.53], "r²SCAN+rVV10": [-1.42, -1.14, -0.87], "optB88-vdW": [-0.93, -0.66, -0.38], "RPBE": [-0.34, -0.07, 0.21]}, "log10_rate_constant_per_s": {"rev-vdW-DF2": [-7.4, -3.0, 0.0], "r²SCAN+rVV10": [-11.0, -6.0, -2.5], "optB88-vdW": [-5.9, -1.7, 1.1], "RPBE": [0.4, 3.4, 5.5], "range": [11.4, 9.4, 8.0], "range_without_RPBE": [5.1, 4.3, 3.6]}}, "in_rev-vdW-DF2": {"bonded": "O to 1 Mo; Si to 3 Mo; H to 1 Mo (×2)", "bonds_to_the_slab_Å": {"O1–Mo(s)": [2.24], "Si3–Mo(s)": [2.52, 2.57, 2.84], "H5–Mo(s)": [1.82], "H6–Mo(s)": [1.86]}, "own_bonds_Å": {"O1–H2": 0.98, "O1–Si3": 1.79, "Si3–H4": 1.49, "Si3–H5": 1.76, "Si3–H6": 1.69}, "bader_charge_e": -0.67, "bader_charges_e": {"O1": -1.34, "H2": 0.56, "Si3": 1.81, "H4": -0.64, "H5": -0.5, "H6": -0.56}, "work_function_eV": {"clean": 4.45, "with_it": 4.35}, "d_band_centre_of_the_bonded_atoms_when_clean_eV": -0.17, "largest_move_of_a_slab_atom_Å": 0.16, "wavenumbers_cm-1": "137 150 199 272 329 454 495 546 569 689 717 859 949 1188 1452 1537 2126 3607", "structure_Å": "O1 0.00 0.00 2.19; H2 -0.90 0.16 2.53; Si3 0.29 -1.66 1.61; H4 0.07 -2.52 2.81; H5 -1.36 -1.82 1.02; H6 1.95 -1.48 1.85; Mo(s) 0.22 0.73 0.09; Mo(s) -0.73 -1.76 -0.69; Mo(s) 2.29 -1.29 0.04"}, "doubts": ["Some of these results are doubtful; see the notes after them."], "notes_on_the_results": {"doubts": ["In DFT 4 of its 5 starts didn't stay whole, and the lowest of those became SiH2OH* + H*, so this minimum may be a high and short-lived one, whose energy is no guide to how strongly the face binds it."]}, "run_times": ["a search for a fragment's poses with the learned potential PET-MAD (72 atoms): 447 s on 16 vCPUs (Intel Xeon).", "relaxations with a learned potential, and not DFT (72 atoms): 21 s on one shared H100.", "rev-vdW-DF2 relaxation of a slab, 6 runs (66 to 72 atoms): 29 to 424 s each on 16 vCPUs (AMD EPYC, Intel Xeon).", "rev-vdW-DF2 single point on a slab, with a search for lower electronic states, 3 runs (66 to 72 atoms): 16 to 300 s each on 16 vCPUs (AMD EPYC).", "r²SCAN+rVV10 single point on a slab, with a search for lower electronic states, 2 runs (66 to 72 atoms): 117 to 164 s each on 16 vCPUs (AMD EPYC).", "optB88-vdW single point on a slab, with a search for lower electronic states, 2 runs (66 to 72 atoms): 36 to 109 s each on 16 vCPUs (AMD EPYC).", "RPBE single point on a slab, with a search for lower electronic states, 2 runs (66 to 72 atoms): 34 to 42 s each on 16 vCPUs (AMD EPYC).", "rev-vdW-DF2 force constants of an adsorbate by finite differences in the DFT code (72 atoms): 455 s on 16 vCPUs (AMD EPYC)."]}